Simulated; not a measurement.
{"formula": "AuScSnSe3", "space_group": "Pnma", "property": "band gap", "method": {"name": "HSE06, without phonons or spin–orbit coupling, but for the values that name the coupling", "program": "dft", "known_error": "In our tests on 27 semiconductors to which it gave under 1 eV, HSE06 missed the measured gap by 0.2 eV on average."}, "notes": ["HSE06's band edges were sought on its k-mesh, at points where the ground state's bands lie at or near their edges, and where its own levels pointed to a narrower gap. So a place that symmetry doesn't fix is usually taken from those bands, and is only rough.", "The change that spin–orbit coupling makes to the gap is from HSE06 made self-consistent with it.", "Coordinates of k are in the reciprocal axes of the conventional cell."], "values": {"band_gap_eV": 0.28, "gap_type": "indirect", "valence_top_at": "near k = (0.11, 0, 0.04)", "conduction_bottom_at": "near k = (0, 0.45, 0)", "least_direct_gap_eV": 1.34, "least_direct_gap_at": "near k = (0.11, 0, 0.04)", "band_gap_with_spin_orbit_eV": 0.25, "least_direct_gap_with_spin_orbit_eV": 1.3}, "structure": {"cell": {"a": 9.933, "b": 3.944, "c": 14.988}, "sites": [["Au", "4c", 0.1865, 0.25, 0.1498], ["Sc", "4c", 0.161, 0.25, 0.4618], ["Sn", "4c", 0.0136, 0.25, 0.7978], ["Se", "4c", 0.1595, 0.25, 0.9893], ["Se", "4c", 0.2894, 0.25, 0.2972], ["Se", "4c", 0.5028, 0.25, 0.8924]], "relaxed_in": "r²SCAN+rVV10", "starting_structure": "a calculated one from the Open Quantum Materials Database"}, "ground_state": {"method": "r²SCAN+rVV10", "program": "dft", "energy_above_hull_meV_per_atom": 46, "band_gap_eV": 0.08, "band_gap_with_spin_orbit_eV": 0.05, "magnetic_order": "none"}, "run_times": {"this_property": ["HSE06 single point with band energies (24 atoms, 32 k-points, bands at 5 k-points): 1.7 min on 32 vCPUs (Intel Xeon).", "HSE06 single point with band energies (24 atoms, 10 k-points, bands at 2 k-points): 56 s on 16 vCPUs (Intel Xeon).", "HSE06+SOC single point with band energies (24 atoms, 10 k-points, bands at 2 k-points): 20 min on 8 vCPUs (Intel Xeon).", "Together these used 3.8 vCPU-hours."]}}